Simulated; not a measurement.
{"property": "binding energies and charge levels of a defect pair", "host": "wurtzite GaN", "formula": "GaN", "space_group": "P6_3mc", "defect": "Ca on a site of Ga next to an interstitial Ga", "symbol": "Ca_Ga–Ga_i", "method": "The defects' values and the gaps are calculated by DFT, and not measured. The main ones are the hybrid HSE06's, with r²SCAN's beside them where those were obtained. The program is the DFT code, a plane-wave PAW code, at 420 eV, with one mean-value k-point in each supercell. In every functional the cell is held at r²SCAN's lattice, and the host's sites and the distances between them are r²SCAN's. At each charge r²SCAN relaxed many starts in the small cell (sites, bonds made or broken, spins and random moves), and the best of those in the main cell. HSE06 then relaxed the best few at the charges that might be stable, with further starts where a carrier might settle on one atom. Charged cells have Kumagai and Oba's correction (Phys. Rev. B 89, 195205), by our own code, with the static permittivity. Band edges are the perfect crystal's in the same functional, a hybrid's from a coarse mesh plus r²SCAN's change to a fine one, and they aren't shifted to the measured gap. As a check of the size, r²SCAN's lowest structures were relaxed again in the large cell. There is no spin–orbit coupling, dispersion term or vibrational energy. Each run's spin is collinear and fixed. Open shells with no net spin were tried only on dangling bonds in a covalent crystal, or where some moments had turned over by themselves. Holes on separate anions were mostly tried only with parallel spins, so their net spin is undecided.", "known_error": "Against 60 measured levels of pairs, most of them in Si and none a deep one in an oxide, this method's HSE06 missed by 0.09 eV on average and by at most 0.42, so close levels or spins may be in the wrong order, and 14 of the 60 came out metastable or at or beyond a band's edge. Against 18 measured binding energies HSE06 missed by 0.21 eV on average and by at most 0.74, nearly always binding too strongly. Other functionals' values weren't checked against measurements. Levels in wide-gap oxides and nitrides are probably less sure, since they move with the share of exact exchange. The large cell moved about 95% of r²SCAN's levels and bindings by 0.09 eV or less, though it tends to move a layered host's further. Searching 61 defects again, with three times the random moves, found a lower state in HSE06 for 5 of them, by 0.2 to 0.5 eV, and at 7 of 183 stable charges.", "definitions": "The two parts are nearest neighbours of their kinds of site, and an interstitial lies beside its partner or on an atom beside it. A binding energy is the separate parts' energy less the pair's, so it's positive where they attract. At a fixed charge the parts share it in the cheapest way that their counted states allow, which may leave a hole (h⁺) or an electron (e⁻) to the crystal. At a given Fermi level each has its own stable charge, and electrons come and go at that level. A neutral defect is the lowest of its neutral state and its charged ones with their carriers given to the crystal, at the band's edge or self-trapped. Each charge has the lowest sites, shape and spin that were found for it, so a level may join states on unlike sites. Levels are thermodynamic. Stable charges, structures and unlabelled values are HSE06's. A level at or just beyond an edge is of a localised state, and may lie inside the real gap, above all where HSE06's is too narrow. Another functional's values are for the same charges, from its own valence band, and may lie outside its own gap. They're left out where no such state was obtained in it, or its lowest isn't counted. A state isn't counted if a carrier has over 30% of its weight spread on the far half of the atoms, so shallow, hydrogen-like levels are missing, and such a donor or acceptor shows as charged across the gap. Nor is one in which the host breaks down at an extreme charge, by joining its anions with more holes than the parts bring or by further atoms leaving their sites, though most that have a milder charge's shape do count, as do most pairs with v_O at +2. Such states weren't searched in full. A state's energy is its cell's less the perfect cell's, with its electrons exchanged at the valence band's top and no reservoir for its atoms. Its nearest atoms are in Å from its middle. An atom's moment is the spin in its share of the cell, which can be a neighbour's dangling bond's. A small v is a vacancy.", "notes_with_values_in_HSE06_unless_they_name_another_method": [], "band_gap_eV": {"HSE06": 3.2, "r2SCAN": 2.35}, "binding_energies": {"at_fixed_charge": [{"reaction": "Ca_Ga(-1) + Ga_i(+3) → Ca_Ga–Ga_i(+2)", "binding_eV": {"HSE06": 3.09, "r2SCAN": 3.07, "r2SCAN_in_the_large_cell": 3.1}}, {"reaction": "Ca_Ga(-1) + Ga_i(+1) → Ca_Ga–Ga_i(0)", "binding_eV": {"HSE06": 1.0, "r2SCAN": 0.99, "r2SCAN_in_the_large_cell": 0.99}}], "by_fermi_level_in_HSE06": [{"fermi_level": "the valence band's top", "reaction": "Ca_Ga(+1) + Ga_i(+3) + 2 e⁻ → Ca_Ga–Ga_i(+2)", "binding_eV": {"HSE06": 2.58}}, {"fermi_level": "mid-gap", "reaction": "Ca_Ga(-1) + Ga_i(+3) → Ca_Ga–Ga_i(+2)", "binding_eV": {"HSE06": 3.09}}, {"fermi_level": "the conduction band's bottom", "reaction": "Ca_Ga(-1) + Ga_i(+1) → Ca_Ga–Ga_i(0)", "binding_eV": {"HSE06": 1.0}}], "between_neutral_defects_in_HSE06": {"binding_eV": {"HSE06": 3.71}, "with_their_carriers_in_the_crystal": ["Ga_i(+1)"]}}, "stable_charges_in_HSE06": [2, 0], "charge_transition_levels": [{"transition": "(+2/0)", "above_valence_band_eV": {"HSE06": 3.04, "r2SCAN": 2.46, "r2SCAN_in_the_large_cell": 2.48}, "below_conduction_band_in_HSE06_eV": 0.16}], "levels_of_metastable_charges_between": [{"transition": "(+1/0)", "above_valence_band_eV": {"HSE06": 2.61, "r2SCAN": 2.12}, "below_conduction_band_in_HSE06_eV": 0.59}], "parts_alone": {"Ca_Ga": {"stable_charges_in_HSE06": [1, 0, -1], "charge_transition_levels": [{"transition": "(+1/0)", "above_valence_band_eV": {"HSE06": 0.03}, "below_conduction_band_in_HSE06_eV": 3.17}, {"transition": "(0/-1)", "above_valence_band_eV": {"HSE06": 0.49, "r2SCAN": 0.16, "r2SCAN_in_the_large_cell": 0.16}, "below_conduction_band_in_HSE06_eV": 2.71}]}, "Ga_i": {"stable_charges_in_HSE06": [3, 2, 1], "charge_transition_levels": [{"transition": "(+3/+2)", "above_valence_band_eV": {"HSE06": 1.97, "r2SCAN": 1.33, "r2SCAN_in_the_large_cell": 1.33}, "below_conduction_band_in_HSE06_eV": 1.23}, {"transition": "(+2/+1)", "above_valence_band_eV": {"HSE06": 2.02, "r2SCAN": 1.51, "r2SCAN_in_the_large_cell": 1.51}, "below_conduction_band_in_HSE06_eV": 1.17}]}}, "states": [{"method": "HSE06", "charge": 3, "stable_for_fermi_levels_eV": null, "net_spin_μB": 1, "structure": "One Ga lies between the sites, with 4 N at 1.85 to 2.03 Å, 1 Ca at 2.53 Å and 3 Ga at 2.55 to 2.63 Å. One Ca lies between the sites, with 6 N at 2.13 to 2.71 Å and 5 Ga at 2.52 to 2.66 Å. A 4-fold site of Ga is empty, 1.09 Å from the Ga and 1.69 Å from the Ca. Those two atoms are 2.53 Å apart. Its largest moments, in μB, are 0.77 on N.", "energy_eV": {"HSE06": -1816.094}, "of_which_Kumagai_Oba_correction_eV": 1.908}, {"method": "HSE06", "charge": 2, "stable_for_fermi_levels_eV": [0.0, 3.04], "net_spin_μB": 0, "structure": "One Ga lies between the sites, with 4 N at 1.85 to 2.10 Å, 1 Ca at 2.52 Å and 3 Ga at 2.57 to 2.67 Å. One Ca lies between the sites, with 6 N at 2.08 to 2.65 Å and 5 Ga at 2.48 to 2.62 Å. A 4-fold site of Ga is empty, 1.02 Å from the Ga and 1.74 Å from the Ca. Those two atoms are 2.52 Å apart.", "energy_eV": {"HSE06": -1816.504}, "of_which_Kumagai_Oba_correction_eV": 0.954, "nearest_atoms": ["Ga -0.51 0.30 -0.97", "Ca 0.90 -0.52 0.94", "N -2.10 1.21 -0.73", "N -0.36 -1.65 -0.69", "N 1.25 1.13 -0.69", "N -0.41 0.24 2.36", "N -0.41 0.24 -3.07", "N 1.17 -2.53 1.96", "N 2.78 0.25 1.96", "Ga 3.01 0.29 -0.09", "Ga 1.25 -2.75 -0.09", "Ga -2.16 1.24 -2.71", "Ga -0.51 -1.66 2.83", "Ga 1.19 1.26 2.84", "N 2.77 -1.61 -0.59", "Ga -0.39 -1.75 -2.68", "Ga 1.32 1.21 -2.68"], "next_state_found": {"method": "HSE06", "higher_by_eV": {"HSE06": 0.02}, "net_spin_μB": 0, "structure": "One Ca lies between the sites, with 6 N at 2.15 to 2.40 Å and 6 Ga at 2.39 to 2.64 Å."}}, {"method": "HSE06", "charge": 1, "stable_for_fermi_levels_eV": null, "net_spin_μB": 1, "structure": "One Ca lies between the sites, with 6 N at 2.14 to 2.60 Å and 5 Ga at 2.39 to 2.64 Å. Of the host's other atoms, these have drawn apart: Ga–N from 1.95 to 2.96 Å. Its largest moments, in μB, are 0.34 on Ga, 0.10 on N and 0.10 on N.", "energy_eV": {"HSE06": -1813.034}, "of_which_Kumagai_Oba_correction_eV": 0.323}, {"method": "HSE06", "charge": 0, "stable_for_fermi_levels_eV": [3.04, 3.2], "net_spin_μB": 0, "structure": "One Ca lies on a 4-fold site of Ga, with 4 N at 2.21 to 2.26 Å. One Ga lies between the sites, with 3 N at 1.89 to 2.16 Å and 5 Ga at 2.22 to 2.68 Å. Those two atoms are 4.18 Å apart. Of the host's other atoms, these have drawn apart: Ga–N from 1.95 to 3.31 Å.", "energy_eV": {"HSE06": -1810.422}, "of_which_Kumagai_Oba_correction_eV": 0, "nearest_atoms": ["Ca 1.85 0.78 0.58", "Ga -1.85 -0.78 -0.58", "N -2.89 -0.14 0.86", "N -0.08 -0.21 -0.07", "N -1.41 -2.81 0.02", "N 3.70 -0.23 -0.05", "N 1.87 2.90 -0.05", "Ga -2.89 -0.17 -2.44", "N 1.90 0.80 2.82", "Ga -3.08 -2.13 0.98", "Ga -1.28 1.02 0.97", "Ga -1.36 -2.90 -2.06", "Ga 0.27 -0.08 -2.06"], "next_state_found": {"method": "HSE06", "higher_by_eV": {"HSE06": 0.08}, "net_spin_μB": 0, "structure": "One Ga lies between the sites, with 3 N at 1.90 to 2.16 Å and 5 Ga at 2.22 to 2.68 Å. One Ca lies on a 4-fold site of Ga, with 4 N at 2.20 to 2.25 Å. Those two atoms are 4.16 Å apart. Of the host's other atoms, these have drawn apart: Ga–N from 1.95 to 3.30 Å."}}, {"method": "HSE06", "charge": -1, "stable_for_fermi_levels_eV": null, "net_spin_μB": 1, "structure": "One Ca lies on a 4-fold site of Ga, with 5 N at 2.28 to 2.37 Å. One Ga lies 0.36 Å from a 4-fold site of N, with 1 N at 1.76 Å and 4 Ga at 2.25 to 2.64 Å. One N lies between the sites, with 3 Ga at 1.76 to 1.90 Å and 1 Ca at 2.37 Å. Its largest moments, in μB, are 0.21 on N, 0.20 on Ga, 0.14 on Ga and 0.12 on Ga.", "energy_eV": {"HSE06": -1806.574}, "of_which_Kumagai_Oba_correction_eV": 0.004}, {"method": "HSE06", "charge": -2, "stable_for_fermi_levels_eV": null, "net_spin_μB": 0, "structure": "One Ca lies 0.32 Å from a 4-fold site of Ga, with 5 N at 2.29 to 2.37 Å. One Ga lies on a 4-fold site of N, with 1 N at 1.82 Å and 4 Ga at 2.22 to 2.57 Å. One N lies between the sites, with 4 Ga at 1.82 to 2.13 Å and 1 Ca at 2.36 Å.", "energy_eV": {"HSE06": -1803.423}, "of_which_Kumagai_Oba_correction_eV": 0.324}], "search": {"charges_tried": [-2, -1, 0, 1, 2, 3, 4], "r2SCAN_relaxations_in_the_small_cell": 414, "r2SCAN_relaxations_in_the_main_cell": 40, "HSE06_relaxations": 14}, "host_crystal": {"lattice": "relaxed in r²SCAN", "primitive_cell_Å": ["3.1830 0.0000 0.0000", "-1.5915 2.7566 0.0000", "0.0000 0.0000 5.1833"], "atoms_Å": ["Ga 0.0000 1.8377 0.0001", "Ga 1.5915 0.9189 2.5917", "N 0.0000 1.8377 1.9530", "N 1.5915 0.9189 4.5447"], "static_permittivity_in_r2SCAN_xx_yy_zz": [9.6, 9.6, 10.6], "supercells": {"small": {"atoms": 72, "nearest_image_Å": 9.9}, "main": {"atoms": 156, "nearest_image_Å": 12.6, "matrix": [[3, -1, 1], [-2, -3, 2], [1, -2, -2]], "k_point": [0.23, 0.27, 0.25]}, "large": {"atoms": 312, "nearest_image_Å": 16.4}}}, "run_times": ["search of many r²SCAN relaxations, four at a time, in the small cell, 12 runs (72 to 73 atoms): 675 to 1,672 s each on 16 vCPUs (AMD EPYC).", "r²SCAN relaxation, in the main cell, 41 runs: 49 to 398 s each on 8 vCPUs (AMD EPYC).", "HSE06 band edges, in the primitive cell (4 atoms): 11 s on 32 vCPUs (AMD EPYC).", "r²SCAN band edges, in the primitive cell, 2 runs (4 atoms): 6 to 9 s each on 32 vCPUs (AMD EPYC).", "HSE06 relaxation, in the main cell, 15 runs: 6 to 14 s each on one H100.", "r²SCAN relaxation, in the large cell: 58 s on 32 vCPUs (AMD EPYC).", "r²SCAN relaxation, in the large cell, 2 runs: 6 s each on one H100."]}